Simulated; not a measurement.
{"formula": "Sr2Cr3As2O2", "space_group": "I4/mmm", "property": "dilute substitutional solute", "of": {"solute": "P"}, "method": {"name": "r²SCAN supercell, relaxed in a fixed cell and corrected for its strain", "program": "dft", "known_error": "In pure non-magnetic metals, plain r²SCAN missed 22 measured heats of solution by 0.13 eV on average and up to 0.5, 32 changes of volume by 0.6 Å³ and up to 3.8, with transition metals' the worst, and 18 bindings with a vacancy by 0.07 eV and up to 0.2, and all three heats at saturation were 0.3 to 0.7 eV too high; no compound was checked; no magnet was checked in this functional."}, "notes": ["An element's sites are numbered in the order in which the structure lists them.", "The remaining notes are on the crystal's structure and ground state.", "r²SCAN can give a metal moments that are too large, or that the real one lacks, and can choose the wrong order.", "r²SCAN's large moments on Cr made several metals' volumes over 5% too large in our tests."], "structure": {"cell": {"a": 4.043, "c": 18.728}, "sites": [["Sr", "4e", 0, 0, 0.4118], ["Cr", "2a", 0, 0, 0], ["Cr", "4d", 0, 0.5, 0.25], ["As", "4e", 0, 0, 0.1678], ["O", "4c", 0, 0.5, 0]], "relaxed_in": "r²SCAN", "starting_structure": "a calculated one from the Open Quantum Materials Database"}, "values": {"replaces": "As", "heat_of_solution_from_its_element_eV": -1.27, "chemical_potential_of_the_replaced_atom_for_that_heat_from_its_element_eV": -1.06, "heat_of_solution_at_saturation_eV": -0.09, "change_of_volume_Å3_per_solute_atom": -3.2}, "ground_state": {"method": "r²SCAN", "program": "dft", "energy_above_hull_meV_per_atom": 0, "magnetic_order": "antiferromagnetic"}, "notes_on_the_results": {"notes": ["One atom of P took the place of one of As or Cr or O or Sr in an antiferromagnetic supercell of 90 atoms that repeats every 9.0 Å, and the atoms were relaxed in the fixed cell. Each of six unlike sites was calculated.", "Its heat of solution on As is −1.27 eV, counted from black P (space group Cmce; measured enthalpies usually start from red P or else from white P, which lies higher), so dissolving it gives off heat. That is for the growth of the host that favours the solute most, with a chemical potential, counted from the element at 0 K, of −1.06 eV for As, in equilibrium with elemental Cr and solid SrO from the Materials Project. The heat would be 1.27 eV on Cr2, 1.82 eV on O, 1.91 eV on O, 2.21 eV on Sr and 2.34 eV on Cr1, in the growth that favours each. So those differences needn't be site preferences. The P prefers the site of As to that of Cr2 by 2.78 eV where the host is grown poorest in As, the site of As to that of Cr2 by 2.04 eV where it is poorest in Cr, the site of As to that of Cr2 by 2.65 eV where it is poorest in O, and the site of As to that of Cr2 by 2.53 eV where it is poorest in Sr. At saturation the heat on As is −0.09 eV, with chemical potentials, counted from the elements at 0 K, of −1.07 eV for P and −0.95 eV for As, in equilibrium with solid Cr₄P₃ (structure by analogy), solid Cr₂P from the Materials Project and solid SrO from the Materials Project. That heat depends on how stable solid Cr₄P₃ really is, for which only a predicted structure was used. With little or no cost even then, it may dissolve far beyond the dilute limit, or form a compound that isn't listed.", "With the P on As, relaxing moves the nearest atoms: 4 Cr by 0.04 Å inwards. The P ends 0.09 Å off the site, and as nearest neighbours has 4 Cr at 2.45 Å. By the cell's stress and the host's bulk modulus, each atom of P would shrink the crystal by 3.2 Å³, or 19% of a mean atom's volume. The P has next to no moment.", "On Cr2 the P would change the volume by +2.6 Å³, ends 0.51 Å off the site, has a moment of 0.13 μB, and has 2 As at 2.44 Å and 4 Cr at 2.54 to 2.59 Å. On O it would change the volume by +24.2 Å³, has a moment of 0.19 μB, and has 2 Cr at 2.18 Å. On O it would change the volume by +24.2 Å³, has a moment of 0.21 μB, and has 2 Cr at 2.17 Å. On Sr it would change the volume by −4.4 Å³, ends 1.40 Å off the site, has next to no moment, and has 4 Cr at 2.48 Å and 4 As at 2.94 Å.", "No site between the atoms was calculated. Each cell was relaxed again after the P had been pushed 0.3 Å off its place, so that no symmetry could hold it. That lowered the cell's energy by 0.68 eV for the lone P on Cr1, and the results above are for that form. A lower form may still have been missed. Zero-point motion and the entropy of vibrations are left out."]}, "run_times": {"this_property": ["Choice of a supercell: 1 s on 16 vCPUs (AMD EPYC).", "r²SCAN single point, 6 runs (spin-polarised): from 2.2 min (18 atoms, 600 k-points) to 13 min (90 atoms, 120 k-points) on 16 vCPUs (AMD EPYC), summing to 37 min.", "r²SCAN single point, 5 runs (90 atoms, 120 k-points, spin-polarised): 6.0 to 14 min each on 32 vCPUs, summing to 42 min.", "r²SCAN relaxation in a fixed cell, 19 runs (90 atoms, 12 k-points, spin-polarised): from 96 s (5 steps) to 12 min (11 steps) on 16 vCPUs, summing to 82 min.", "Together these used 54 vCPU-hours.", "Its runs, timed or not, include those on the perfect crystal, but not any shared ones behind its elements' energies and its competing phases."]}}